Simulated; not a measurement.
{"formula": "MnSc2Se4", "space_group": "Fd-3m", "property": "magnetic ordering temperature, exchange couplings and magnons", "method": {"name": "r²SCAN fit to collinear orders' energies, with a classical Monte Carlo", "program": "The DFT code and UppASD 6.0.2", "known_error": "On insulators in our tests, it came within a quarter of the measured ordering temperature for 8 of 17, and was mostly too high."}, "notes": ["These values belong to the calculated collinear order, which may well not be the real one, and another order would have others.", "The couplings are from the energies of collinear orders, with the relaxed crystal held. 9 runs were made, in cells of up to 28 atoms. The k-meshes have 16 to 27 points.", "The model leaves out anisotropy, which can hold a collinear order against a small gain.", "The Curie–Weiss temperature is much rougher than an ordering temperature, and can have the wrong sign where couplings compete.", "A coupling's neighbours are the number of such pairs that an atom of its first site has, on average.", "With the same couplings, quantum spins S would have mean-field and Curie–Weiss temperatures (S + 1)/S times as large as these classical ones.", "For Cr, Mn, Fe and Ni, r²SCAN's couplings are about 1.2 to 2.2 times too strong (judging by Alaei et al., arXiv:2504.15764). Classical spins order too low, which partly hides that in the temperature.", "The remaining notes are on the crystal's structure and ground state.", "r²SCAN can choose the wrong magnetic order, or give one to a crystal that really has none."], "caution": "Some of these results are doubtful; see the notes after them.", "structure": {"origin_choice": 2, "cell": {"a": 11.119}, "sites": [["Mn", "8a", 0.125, 0.125, 0.125], ["Sc", "16d", 0.5, 0.5, 0.5], ["Se", "32e", 0.2565, 0.2565, 0.2565]], "relaxed_in": "r²SCAN", "starting_structure": "a calculated one from the Materials Project"}, "values": {"neel_temperature_K": null, "mean_field_temperature_K": null, "curie_weiss_temperature_K": -34, "model_keeps_the_order": false, "magnon_bandwidth_meV": null, "mean_spins_with_what_they_induce_μB": {"Mn": 5.0}, "chief_couplings": [{"pair": "Mn–Mn", "distance_Å": 4.81, "neighbours": 4, "spins": "half opposed", "J_meV": 0.21}, {"pair": "Mn–Mn", "distance_Å": 7.86, "neighbours": 12, "spins": "67% opposed", "J_meV": -0.54}, {"pair": "Mn–Mn", "distance_Å": 9.22, "neighbours": 12, "spins": "half opposed", "J_meV": -0.25}]}, "measured": ["The measured magnetic order is antiferromagnetic, helical, with k = (3/4, 3/4, 0), at 1.25 K, by neutron diffraction, on a powder (Guratinder et al., arXiv:2204.00677, 2022).", "The measured Néel temperature is 2.04 K, by SQUID magnetometry, on a polycrystal (Guratinder et al., arXiv:2204.00677, 2022).", "The measured Weiss temperature is −18.4 K, by magnetic susceptibility, on a polycrystal (Guratinder et al., arXiv:2204.00677, 2022).", "A real order can be non-collinear, or repeat over a longer distance than any of the few arrangements that are calculated.", "A measured Weiss temperature is the intercept of a fit, and depends on the range that is fitted and on the crystal field as well as on the exchange.", "Measured: Curie-Weiss temperature -18.4 K (by magnetic susceptibility, on a polycrystal)."], "ground_state": {"method": "r²SCAN", "program": "dft", "energy_above_hull_meV_per_atom": 0, "magnetic_order": "antiferromagnetic"}, "notes_on_the_results": {"notes": ["They are fitted to E = −Σ J e·e over pairs of unit vectors, so a positive J favours parallel spins. There are 3 couplings, out to 9.2 Å, which take in those of longer bonds. The fit misses the energies by 0.12 meV per spin, where those energies span 5.5 meV per spin. So large a misfit could hide weak couplings that matter, so the results are rough.", "All of one atom's couplings add up to: Mn +2.15 meV. In such a sum each counts as positive where it favours this order. In the model, parallel spins lie 5.4 meV per spin above this order, with the structure held.", "Cooled in UppASD, the model ends in a spiral or canted state, 0.26 meV per spin below this order. That gain is 19.5% of the cooled state's energy. In that state the Mn–Mn pairs at 7.86 Å that are opposed in this order have a mean cosine of −0.62, and the Mn–Mn pairs at 7.86 Å that are parallel in this order have a mean cosine of +0.39.", "In a classical Monte Carlo (UppASD) the cooled state orders at 3.3 K, against 10 K in mean field. Since that state isn't the collinear order that was calculated, neither of its temperatures is given as a value. The order's stiffness depends on distant couplings, which stand in for all longer ones, so the Monte Carlo's figure is rough.", "The remaining notes are on the crystal's structure and ground state.", "Without a U, the gap in r²SCAN of a compound with moments on an open d shell can be several times too narrow."]}, "run_times": {"this_property": ["r²SCAN single point, 9 runs (spin-polarised): from 10 s (14 atoms, 3×3×3 k-mesh) to 94 s (28 atoms, 16 k-points) on 4 vCPUs (AMD EPYC), summing to 6.2 min.", "UppASD, classical Heisenberg Monte Carlo temperature scan with the model's ground state (4 spins and 56 couplings per cell, supercells of some thousands of spins): 20 s on 16 vCPUs (Intel Xeon).", "Together these used 30 vCPU-minutes."]}}